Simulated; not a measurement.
{"formula": "C2H2ClN3", "space_group": "Pca2_1", "property": "electric field gradients and quadrupole couplings", "method": {"name": "r²SCAN+rVV10", "program": "dft", "known_error": "In our tests on 74 crystals, 83 quadrupole couplings of various elements lay typically 10% from the measured ones, and within 25% four times in five, though small ones can be far off."}, "notes": ["The gradients are for atoms at rest. Vzz is the tensor's principal value of largest size. A coupling is the size of eQVzz/h, for the isotope's tabulated quadrupole moment Q (Stone, IAEA, INDC(NDS)-0833, 2021). A site's number counts its element's sites in the structure's order.", "Our tests had no ²H, and no ¹⁴N in a molecule. Where water or a CH₃, NH₃ or NH₄ group turns, a measured coupling is an average, and can be far smaller.", "The remaining notes are on the crystal's structure and ground state.", "In a crystal of molecules, the gap in r²SCAN+rVV10 was typically 35 to 45% narrower than by G₀W₀ in our tests."], "caution": "Some of these results are doubtful; see the notes after them.", "values": {"sites": {"C1": {"Vzz_1e21_V_per_m2": 1.49, "asymmetry": 0.58}, "C2": {"Vzz_1e21_V_per_m2": -2.4, "asymmetry": 0.45}, "H1": {"Vzz_1e21_V_per_m2": 2.72, "asymmetry": 0.09, "isotope": "2H", "quadrupole_coupling_size_MHz": 0.188, "highest_NQR_line_MHz": 0.145}, "H2": {"Vzz_1e21_V_per_m2": 2.26, "asymmetry": 0.2, "isotope": "2H", "quadrupole_coupling_size_MHz": 0.156, "highest_NQR_line_MHz": 0.125}, "N1": {"Vzz_1e21_V_per_m2": -8.17, "asymmetry": 0.95, "isotope": "14N", "quadrupole_coupling_size_MHz": 4.04, "highest_NQR_line_MHz": 3.99}, "N2": {"Vzz_1e21_V_per_m2": 5.72, "asymmetry": 0.62, "isotope": "14N", "quadrupole_coupling_size_MHz": 2.83, "highest_NQR_line_MHz": 2.56}, "N3": {"Vzz_1e21_V_per_m2": -6.68, "asymmetry": 0.36, "isotope": "14N", "quadrupole_coupling_size_MHz": 3.3, "highest_NQR_line_MHz": 2.77}, "Cl": {"Vzz_1e21_V_per_m2": 37.0, "asymmetry": 0.08, "Vzz_axis": "towards a neighbouring C", "isotope": "35Cl", "quadrupole_coupling_size_MHz": 73.0, "highest_NQR_line_MHz": 36.6}}}, "structure": {"cell": {"a": 10.637, "b": 3.585, "c": 9.777}, "sites": [["C", "4a", 0.1307, 0.2352, 0], ["C", "4a", 0.2113, 0.0101, 0.403], ["H", "4a", 0.1202, 0.8928, 0.379], ["H", "4a", 0.2093, 0.0784, 0.703], ["N", "4a", 0.0994, 0.2458, 0.8696], ["N", "4a", 0.2028, 0.0987, 0.8093], ["N", "4a", 0.2455, 0.0923, 0.0272], ["Cl", "4a", 0.0341, 0.395, 0.1257]], "relaxed_in": "r²SCAN+rVV10", "starting_structure": "a measured one from the Crystallography Open Database"}, "ground_state": {"method": "r²SCAN+rVV10", "program": "dft", "energy_above_hull_meV_per_atom": 265, "magnetic_order": "none"}, "notes_on_the_results": {"notes": ["Among the atoms of Cl, Vzz lies along 4 different directions.", "By Löwdin's projections, Cl's p orbital along the axis of Vzz holds 1.24 electrons, and the two across it 1.93 each on average. These counts move charge from anions to cations, so they compare only between sites with like neighbours, and to about 0.03 electron. In our tests such counts followed large changes of a gradient, but not always those of about 10%.", "Where the asymmetry is near 1, Vzz's sign and axis say little.", "The remaining notes are on the crystal's structure and ground state.", "Its volume ends 7% smaller than in the measured structure from which it began. The calculation leaves out thermal and zero-point expansion."]}, "run_times": {"this_property": ["r²SCAN+rVV10 single point with electric field gradients (32 atoms, 108 k-points): 11 s on 16 vCPUs (AMD EPYC).", "r²SCAN+rVV10 single point (32 atoms, 108 k-points): 17 s on 16 vCPUs (AMD EPYC).", "Together these used 7.5 vCPU-minutes."]}}